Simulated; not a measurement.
{"formula": "Co2Pt", "space_group": "I4/mmm", "property": "relaxed structure and formation energy", "method": {"name": "r²SCAN", "program": "dft", "known_error": "On magnetic metals in our tests, it missed measured formation enthalpies by 0.08 eV per atom and volumes by 2% on average. Its competing phases and elements may have used any of our builds. Put on one zero, their energies agreed within 0.13 meV per atom in nine of ten, but about one magnetic run in fifty ended in another state."}, "notes": ["A learned potential took the relaxation's first steps, and DFT finished it. No distortion of lower symmetry was looked for, except any that an order of spins or orbitals brings, so the crystal may be unstable against one.", "The values with spin–orbit coupling rest on a further run, with no atom moved and the spins started along c. All the others leave it out.", "The hull is built from a list of measured and predicted phases of these elements, in the same method. Most of those were relaxed by a learned potential and then loosely by DFT, which in a few left the potential's cell as it was.", "In our tests the cohesive energies of 22 transition metals missed by 0.4 eV per atom on average, and a compound carries its elements' errors in proportion.", "The states at the Fermi level are averaged over about 0.1 eV.", "The formation energy is relative to ferromagnetic fcc Co (lower in r²SCAN than its usual form) and fcc Pt.", "r²SCAN puts the magnetic metals Cr, Fe and Co too low in energy beside many of their compounds, so one that has been made can seem unstable, most of all where that element is among its competing phases. In our tests, the formation energies of CoSb, Co₂P, Zr₂Co, HfCo₂, FeGe, FeSi and Cr₃Si lay about 0.1 to 0.2 eV per atom above measured ones, but those of Pt's alloys with Cr or Fe (CrPt₃, FePt, FePt₃ and Fe₃Pt) lay about as far below.", "r²SCAN can give a metal moments that are too large, or that the real one lacks, and can choose the wrong order."], "structure": {"cell": {"a": 2.654, "c": 10.601}, "sites": [["Co", "4e", 0, 0, 0.3232], ["Pt", "2a", 0, 0, 0]], "relaxed_in": "r²SCAN", "before_relaxation": {"source": "a calculated one from the Alexandria database", "space_group": "I4/mmm", "cell": {"a": 2.67, "c": 10.661}, "sites": [["Co", "4e", 0, 0, 0.3228], ["Pt", "2a", 0, 0, 0]]}}, "values": {"formation_energy_eV_per_atom": -0.055, "energy_above_hull_meV_per_atom": 69, "cohesive_energy_eV_per_atom": 5.1, "band_gap_eV": 0.0, "states_at_fermi_level_per_eV_per_atom": 0.76, "unenhanced_sommerfeld_coefficient_mJ_per_K2_per_mol_of_atoms": 1.8, "density_g_per_cm3": 13.92, "volume_Å3_per_atom": 12.45, "magnetic_order": "ferromagnetic", "kind_of_order_is_decided_in_this_method": true, "net_moment_μB_per_formula_unit": 4.2, "formation_energy_with_spin_orbit_eV_per_atom": -0.049, "band_gap_with_spin_orbit_eV": 0.0, "states_at_fermi_level_with_spin_orbit_per_eV_per_atom": 0.78, "dimensions_of_bonding": 3, "is_polar": false, "nearest_neighbours_Å": {"Co–Co": 2.44, "Co–Pt": 2.65}, "neighbours": {"Co": "8 Co (4 at 2.44 and 4 at 2.65 Å) and 4 Pt at 2.65 Å [cuboctahedron]", "Pt": "8 Co at 2.65 Å and 4 Pt at 2.65 Å [cuboctahedron]"}, "lowest_mixture_of_other_formulas": [{"formula": "Co3Pt", "space_group": "P6_3/mmc", "share_of_atoms": 0.8, "formation_energy_eV_per_atom": -0.117, "structure_is_from": "the Materials Project"}, {"formula": "CoPt2", "space_group": "I4/mmm", "share_of_atoms": 0.2, "formation_energy_eV_per_atom": -0.152, "structure_is_from": "Alexandria"}], "energy_above_that_mixture_meV_per_atom": 69}, "notes_on_the_results": {"notes": ["Another structure of this formula, one from Alexandria in space group Pnma, lies 29 meV per atom below the crystal. That structure has a formation energy of −0.084 eV per atom and 12.5 Å³ per atom, and is listed with 12 atoms in its primitive cell. On its own mesh of k-points, that structure's gap is zero in r²SCAN."]}, "run_times": {"relaxation_and_ground_state": ["The learned potential PET-OMat, first guess at the structure, which DFT may not use (3 atoms): 11 s on 4 vCPUs (AMD EPYC).", "r²SCAN single point, 16 runs: from 4 s (3 atoms, 1,125 k-points, light settings) to 30 s (6 atoms, 1,176 k-points, spin-polarised) on 4 vCPUs (AMD EPYC), summing to 3.3 min.", "r²SCAN relaxation, 2 runs (spin-polarised, 5 steps): 12 s (3 atoms, 1,125 k-points) and 25 s (6 atoms, 484 k-points) on 4 vCPUs (AMD EPYC).", "r²SCAN relaxation, 4 runs (spin-polarised): from 12 s (6 atoms, 480 k-points, 9 steps) to 28 s (3 atoms, 6,561 k-points, 10 steps) on 16 vCPUs (AMD EPYC), summing to 75 s.", "r²SCAN single point with band energies (3 atoms, 6,561 k-points, bands at 544 k-points, spin-polarised): 14 s on 16 vCPUs (AMD EPYC).", "r²SCAN single point with density of states (3 atoms, 3,888 k-points, spin-polarised): 31 s on 4 vCPUs (AMD EPYC).", "r²SCAN+SOC single point with density of states (3 atoms, 3,888 k-points): 25 s on 16 vCPUs (AMD EPYC).", "Together these used 49 vCPU-minutes."]}}